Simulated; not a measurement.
{"formula": "ZrCr2", "space_group": "Fd-3m", "property": "relaxed structure and ground state", "method": {"name": "optB86b-vdW", "program": "VASP 6.6.1", "in_general": "The crystal is relaxed with density functional theory in VASP, a plane-wave PAW code, using optB86b-vdW, a nonlocal van der Waals functional, with spin. DFT starts from a learned potential's guess (PET-MAD or PET-OMat) where that lies near the starting structure, and from the starting structure too where the guess goes far. A few collinear magnetic orders are tried wherever a moment survives, and the relaxation keeps the starting symmetry unless such an order lowers it. All this is at 0 K, for perfectly ordered crystals, without zero-point energy, spin–orbit coupling or a Hubbard U. VASP gives the energies, forces and stresses, and our own optimiser moves the atoms and the cell, with the stress corrected for the finite cutoff."}, "structure": {"origin_choice": 2, "cell": {"a": 7.086}, "sites": [["Zr", "8a", 0.125, 0.125, 0.125], ["Cr", "16d", 0.5, 0.5, 0.5]], "relaxed_in": "optB86b-vdW", "starting_structure": "a measured one from the Crystallography Open Database", "before_relaxation": {"space_group": "Fd-3m", "origin_choice": 2, "cell": {"a": 7.215}, "sites": [["Zr", "8a", 0.125, 0.125, 0.125], ["Cr", "16d", 0.5, 0.5, 0.5]]}}, "values": {"volume_Å3_per_atom": 14.82, "density_g_per_cm3": 7.29, "formation_energy_eV_per_atom": -0.037, "band_gap_eV": 0.0, "magnetic_order": "none"}, "measured": ["Measured at an unlisted temperature: a = 7.215 Å (Doklady Akademii Nauk SSSR 161, 1378, 1965; COD 1524738). The relaxed volume is 5.3% smaller."], "notes_on_the_results": {"notes": ["Relaxed ZrCr₂: space group Fd-3m, 6 atoms in the primitive cell, 14.82 Å³ per atom, 7.29 g/cm³", "Neighbours: Zr has 12 Cr at 2.94 Å and 4 Zr at 3.07 Å. Cr has 6 Cr at 2.51 Å and 6 Zr at 2.94 Å [icosahedron].", "Formation energy: −0.037 eV per atom, from hcp Zr (space group P6_3/mmc) and antiferromagnetic bcc Cr (space group Im-3m).", "Magnetism: no moments. No lower state came from starting with parallel or opposed spins.", "Band gap (optB86b-vdW): none, so it is a metal. The density of states at the Fermi level, averaged over about 0.1 eV, is 0.62 per eV per atom."]}, "run_times": {"this_calculation": ["VASP, optB86b-vdW single point, 16 runs: from 23 s (6 atoms, 4×4×4 k-mesh, spin-polarised, light settings) to 22 min (12 atoms, 108 k-points, spin-polarised, light settings) on 16 vCPUs, summing to 57 min.", "The learned potential PET-OMat, finite-difference Hessian to precondition DFT's relaxation (6 atoms): 7 s on 4 vCPUs (Intel Xeon).", "VASP, optB86b-vdW relaxation (6 atoms, 6×6×6 k-mesh, 3 steps): 80 s on 16 vCPUs (AMD EPYC).", "VASP, optB86b-vdW single point with band energies (6 atoms, 8×8×8 k-mesh, bands at 68 k-points): 90 s on 16 vCPUs (Intel Xeon).", "Together these used 16 vCPU-hours."]}}